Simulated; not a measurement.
{"formula": "BaSn6Te8", "space_group": "P-3", "property": "Bader charges", "method": {"name": "r²SCAN+rVV10, with Bader's analysis of the density", "program": "our DFT code", "known_error": "In our tests on over 100 crystals, our DFT code's and VASP's mean charges of an element differed by 0.01 e in the median, and by about 0.3 e at most, in perchlorates, where our DFT code's match a calculation with all the electrons."}, "notes": ["Sites are numbered by element in the order of the structure's list, and are given only where an element's atoms differ by 0.05 e or more.", "A Bader charge is not an oxidation state: in a salt it's usually smaller, and in an alloy it also counts how the atoms share the space.", "Our own script averages the atoms' charges, and gives any maximum of the density on a bond between two like atoms of a non-metal or metalloid to those atoms.", "Electrons between the atoms, as in an electride, count as an atom's unless the density has a maximum there.", "The values leave out spin–orbit coupling."], "values": {"mean_charges_e": {"Ba": 1.42, "Sn": 0.71, "Te": -0.71}, "charges_of_unlike_sites_e": {"Te1": -0.65, "Te2": -0.73}, "mean_basin_volumes_Å3": {"Ba": 32.0, "Sn": 25.3, "Te": 40.4}}, "structure": {"cell": {"a": 11.253, "c": 4.619}, "sites": [["Ba", "1a", 0, 0, 0], ["Sn", "6g", 0.1355, 0.4688, 0.2186], ["Te", "2d", "1/3", "2/3", 0.7429], ["Te", "6g", 0.0306, 0.7194, 0.2664]], "relaxed_in": "r²SCAN+rVV10", "starting_structure": "a calculated one from the Alexandria database"}, "ground_state": {"method": "r²SCAN+rVV10", "program": "our DFT code", "energy_above_hull_meV_per_atom": 101, "magnetic_order": "none"}, "run_times": {"this_property": ["Our DFT code, r²SCAN+rVV10 single point with Bader charges (15 atoms, 192 k-points): 21 s on 16 vCPUs (AMD EPYC)."]}}